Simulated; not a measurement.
{"material": "amorphous Sn₅₁Ga₄₉ oxide", "family": "amorphous oxide semiconductors", "design": {"base": "Sn", "second": "Ga", "second_percent": 49, "third": null, "third_percent": 0, "fourth": null, "fourth_percent": 0}, "nominal_atomic_percent": {"Ga": 17.79, "O": 63.7, "Sn": 18.51}, "method": "One cell of this glass, which learned potentials quenched from the melt and DFT then relaxed. One cell's values scatter about the glass's. Springs kept the hot anions from pairing. So fast a quench leaves more disorder than a real glass has, and the composition may really crystallise or unmix. VASP then calculated the cells in r²SCAN+rVV10 at one k-point, without spin. A cell counts as relaxed if no force is over 0.15 eV/Å. A learned potential proposes how the ions follow a strain or a field, and directions in which it slides are pinned. That can leave one cell's modulus a fifth too high. The moduli are Voigt's averages, an upper bound. Neighbours are counted within 1.32 times the cation's usual distance to its three nearest anions, and their means are over the cations. The mean bond length averages each kind of bond's median. The formation energy is from the elements' crystals and molecules, whose runs had their own cutoff and k-meshes, with no correction. The electrons' responses are plain r²SCAN's. The spectrum is of independent electrons on a finer mesh, with the empty bands raised by HSE06's shift. Tauc's line is fitted where α is 30,000 to 200,000 per cm, and no gap is given where it ends well below the cells' lowest transitions. The index is at 633 nm, from ε∞ in a finite field, with that spectrum's dispersion.", "check_against_measurements": {"summary": "Against measurements on dense films and bulk glasses of oxides and oxynitrides, this method's mean error, and its root-mean-square error in a change, were: density 1% low and 5% (45 cases); Young's modulus 18% low and 21% (29 cases); index 1% high and 3% (34 cases); dielectric constant κ 3% low and 37% (76 cases); Tauc gap 13% low and 23% (31 cases, and 1 with no value). Over amorphous materials of all sorts, they were 1% high and 2% for 50 bond lengths, and 1% high and 13% for 53 coordination numbers. No formation energy or thermal conductivity was compared.", "properties": {"density": {"bar": "met", "least_change_taken_as_resolved": "12%"}, "Young's modulus": {"bar": "missed, with an error in a change of 21% (23% among films), against a bar of 11% and 64% for predicting no change", "least_change_taken_as_resolved": "26%"}, "refractive index": {"bar": "missed, with an error in a change of 4.1% among films, against a bar of 3.5% and 19% for predicting no change", "least_change_taken_as_resolved": "7%"}, "dielectric constant κ": {"bar": "missed, with an error in a change of 37% (45% among films), against a bar of 15% and 90% for predicting no change", "least_change_taken_as_resolved": "57%"}, "mean bond length": {"bar": "missed, with an error in a change of 2.7% among films, against a bar of 2% and 22% for predicting no change", "least_change_taken_as_resolved": "4%"}, "mean coordination number": {"bar": "missed, with an error in a change of 13% (15% among films), against a bar of 10% and 69% for predicting no change", "least_change_taken_as_resolved": "17%"}}}, "atoms_in_the_cell": {"Ga": 18, "O": 65, "Sn": 19}, "density_g_per_cm3": 6.161, "youngs_modulus_gpa": 132.373, "mean_coordination": 5.351, "mean_bond_length_angstrom": 1.997, "formation_energy_ev_per_atom": -1.867, "bulk_modulus_gpa": 123.962, "shear_modulus_gpa": 50.064, "failures": [], "structure_from_the_learned_potential": {"cubic_cell_side_angstrom": 10.73, "positions_angstrom": {"Ga": [[9.481, 10.428, 5.854], [7.761, 8.045, 4.969], [0.964, 7.61, 1.556], [10.712, 3.743, 4.649], [4.612, 3.315, 4.996], [3.219, 2.785, 10.466], [6.819, 6.712, 7.873], [0.911, 10.468, 3.692], [2.82, 10.672, 8.942], [1.264, 1.402, 6.36], [7.389, 10.019, 7.419], [4.897, 7.239, 5.131], [3.286, 10.411, 1.289], [8.866, 6.18, 2.635], [4.763, 8.494, 9.756], [6.192, 3.987, 10.652], [4.239, 5.352, 8.526], [2.505, 2.373, 2.715]], "O": [[4.52, 1.677, 5.942], [6.576, 0.829, 1.348], [1.063, 0.242, 9.703], [8.715, 10.345, 0.387], [1.904, 6.85, 3.088], [7.728, 6.312, 4.086], [10.231, 7.425, 2.834], [8.58, 9.653, 4.418], [3.525, 1.703, 8.877], [0.674, 5.398, 5.289], [6.927, 5.165, 9.412], [1.564, 3.299, 9.696], [10.512, 4.706, 0.531], [5.621, 3.91, 1.644], [0.919, 7.627, 6.88], [2.465, 0.714, 3.755], [6.328, 3.677, 4.401], [4.193, 4.067, 7.033], [5.938, 6.03, 6.144], [9.126, 3.518, 5.665], [1.67, 9.494, 1.625], [4.818, 7.534, 0.629], [0.091, 0.657, 5.114], [3.294, 8.898, 8.454], [5.117, 6.964, 8.597], [9.323, 9.481, 7.477], [8.271, 7.448, 9.05], [4.356, 2.199, 3.404], [4.003, 10.146, 10.394], [1.492, 3.134, 5.867], [0.66, 2.811, 3.141], [9.574, 3.648, 8.749], [5.998, 2.35, 9.747], [6.077, 8.408, 4.244], [8.292, 6.445, 0.891], [2.201, 0.037, 7.084], [10.194, 10.503, 2.551], [10.563, 1.622, 7.496], [4.383, 9.824, 2.622], [6.406, 0.659, 3.871], [3.23, 6.884, 5.896], [2.862, 1.469, 1.068], [3.313, 4.508, 4.388], [6.816, 3.273, 7.113], [6.071, 0.313, 8.207], [9.535, 4.571, 3.216], [8.606, 1.251, 9.09], [8.42, 1.981, 2.847], [8.034, 0.74, 6.359], [10.415, 8.359, 0.272], [6.606, 9.274, 9.96], [4.719, 6.582, 3.249], [2.393, 5.569, 8.242], [8.143, 3.627, 0.569], [7.45, 8.776, 1.999], [2.117, 6.467, 0.568], [10.431, 6.169, 9.086], [9.501, 7.571, 5.553], [1.402, 9.023, 4.727], [6.985, 8.367, 6.741], [4.289, 4.289, 10.013], [10.515, 1.708, 0.648], [8.354, 5.844, 7.138], [4.159, 9.33, 5.525], [2.718, 3.893, 1.561]], "Sn": [[8.843, 5.112, 10.021], [8.275, 8.343, 0.125], [6.996, 0.609, 10.137], [8.621, 2.42, 7.352], [9.755, 3.169, 1.796], [7.512, 4.838, 5.548], [6.374, 2.436, 2.712], [4.476, 0.228, 4.381], [1.266, 5.281, 9.948], [5.537, 8.194, 2.31], [8.063, 10.663, 2.713], [3.25, 5.532, 2.454], [5.211, 2.167, 7.82], [9.757, 7.431, 7.58], [2.424, 4.971, 6.232], [0.04, 10.346, 0.616], [0.511, 7.263, 4.613], [2.542, 8.785, 6.58], [10.675, 2.046, 9.428]]}}, "structure_relaxed_by_dft": {"cubic_cell_side_angstrom": 10.704, "positions_angstrom": {"Ga": [[9.482, 10.41, 5.855], [7.758, 8.036, 4.953], [0.976, 7.581, 1.526], [10.685, 3.725, 4.636], [4.607, 3.307, 5.009], [3.192, 2.78, 10.454], [6.803, 6.693, 7.856], [0.92, 10.429, 3.666], [2.81, 10.64, 8.925], [1.282, 1.39, 6.324], [7.379, 9.993, 7.419], [4.895, 7.277, 5.152], [3.282, 10.381, 1.297], [8.837, 6.173, 2.613], [4.745, 8.468, 9.734], [6.154, 3.997, 10.637], [4.234, 5.339, 8.492], [2.507, 2.373, 2.728]], "O": [[4.499, 1.648, 5.935], [6.548, 0.84, 1.358], [1.051, 0.229, 9.671], [8.69, 10.331, 0.362], [1.915, 6.803, 3.06], [7.691, 6.308, 4.062], [10.21, 7.416, 2.805], [8.585, 9.636, 4.411], [3.496, 1.708, 8.852], [0.668, 5.384, 5.271], [6.897, 5.155, 9.372], [1.541, 3.285, 9.667], [10.48, 4.709, 0.541], [5.606, 3.97, 1.677], [0.92, 7.594, 6.89], [2.477, 0.707, 3.777], [6.322, 3.671, 4.397], [4.189, 4.045, 6.995], [5.918, 6.017, 6.137], [9.098, 3.505, 5.645], [1.659, 9.471, 1.64], [4.803, 7.504, 0.643], [0.097, 0.67, 5.076], [3.269, 8.852, 8.452], [5.097, 6.956, 8.578], [9.314, 9.452, 7.475], [8.248, 7.442, 9.018], [4.361, 2.195, 3.389], [4.012, 10.134, 10.374], [1.492, 3.13, 5.852], [0.663, 2.795, 3.128], [9.547, 3.641, 8.723], [5.961, 2.345, 9.745], [6.079, 8.435, 4.234], [8.247, 6.43, 0.873], [2.2, 0.02, 7.064], [10.16, 10.496, 2.534], [10.536, 1.606, 7.456], [4.382, 9.79, 2.626], [6.405, 0.661, 3.884], [3.217, 6.856, 5.885], [2.832, 1.457, 1.076], [3.297, 4.482, 4.36], [6.784, 3.263, 7.103], [6.035, 0.303, 8.194], [9.512, 4.568, 3.213], [8.568, 1.249, 9.057], [8.401, 1.995, 2.845], [8.009, 0.735, 6.342], [10.387, 8.345, 0.255], [6.584, 9.246, 9.938], [4.733, 6.571, 3.272], [2.381, 5.529, 8.209], [8.105, 3.614, 0.565], [7.452, 8.76, 1.996], [2.128, 6.47, 0.517], [10.399, 6.15, 9.062], [9.493, 7.535, 5.533], [1.4, 8.991, 4.726], [6.968, 8.345, 6.718], [4.265, 4.287, 9.995], [10.476, 1.711, 0.633], [8.348, 5.817, 7.119], [4.154, 9.279, 5.532], [2.703, 3.889, 1.546]], "Sn": [[8.812, 5.101, 9.985], [8.26, 8.331, 0.118], [6.969, 0.611, 10.123], [8.59, 2.418, 7.322], [9.735, 3.17, 1.787], [7.498, 4.839, 5.528], [6.357, 2.45, 2.71], [4.484, 0.21, 4.384], [1.259, 5.264, 9.916], [5.545, 8.163, 2.312], [8.044, 10.652, 2.732], [3.301, 5.502, 2.449], [5.188, 2.152, 7.809], [9.738, 7.403, 7.557], [2.417, 4.958, 6.208], [0.032, 10.328, 0.61], [0.52, 7.233, 4.573], [2.526, 8.742, 6.579], [10.642, 2.031, 9.386]]}}, "run_times": ["melt and quench on the learned potential PET-MAD-S 1.6 (with VASP's single points, to correct its pressure), 6 runs (99 to 102 atoms): 2,375 to 3,658 s each on 16 vCPUs (AMD EPYC, Intel Xeon).", "r²SCAN+rVV10 relaxation in VASP, 6 runs (99 to 102 atoms): 652 to 1,114 s each on 16 vCPUs (AMD EPYC, Intel Xeon).", "r²SCAN response to a field in VASP, 4 runs (99 to 102 atoms): 1,587 to 3,248 s each on 16 vCPUs (AMD EPYC, Intel Xeon).", "r²SCAN+rVV10 force constants in VASP, 4 runs (99 to 102 atoms): 1,185 to 1,811 s each on 16 vCPUs (AMD EPYC, Intel Xeon).", "r²SCAN+rVV10 elastic constants in VASP, 6 runs (99 to 102 atoms): 2,476 to 2,986 s each on 16 vCPUs (AMD EPYC).", "HSE06 levels in VASP, 4 runs (99 to 102 atoms): 239 to 564 s each on 16 vCPUs (AMD EPYC, Intel Xeon).", "r²SCAN optical spectrum in VASP, 4 runs (99 to 102 atoms): 1,367 to 1,702 s each on 16 vCPUs (AMD EPYC, Intel Xeon)."]}